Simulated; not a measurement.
{"material": "amorphous SiO₂/largely crystalline HfO₂ with an oxide layer of 75% Nb and 25% Zr", "family": "dipole layers between amorphous silica and largely crystalline hafnia", "design": {"dopant": "Nb", "codopant": "Zr", "share": 25}, "added_cations_1e14_per_cm2": {"Nb": 5.44, "Zr": 1.81}, "method": "Learned potentials made this structure. NEP89 quenched the two films, and PET-MAD relaxed them, and then, with every mass set to 25 u, melted the middle of the stack at 5000 K, held it at 3200 K for 4.5 ps, cooled it to 1400 K in 9 ps and then to 100 K, and relaxed it. r²SCAN at 500 eV (PAW, Γ point, dipole correction) then relaxed it for up to 12 steps, towards 0.12 eV/Å. Atoms tagged 0 stayed where the potentials put them, and those tagged 2 moved as one body. The undoped stacks' and crystalline oxides' values were calculated beforehand in the DFT code, with the same PAW files. A threshold shift is the vacuum step of a blank, which is the same stack with a layer of HfO₂, less this stack's.", "check_against_measurements": "This method missed its check: for six elements, differences between mean shifts were 0.32 V off, where 0.25 was allowed and predicting no change gives 0.44. That supports a large change's direction, and not its size. The other quantities are unchecked. No measured shift was compared for Nb. No measured shift was compared for Zr.", "limits": "There is no silicon channel, gate metal or fixed charge, and the layer was put at the interface by hand. The potentials have no explicit long-range electrostatics. PET-MAD's energies favour large dipoles more than r²SCAN's do, so it probably exaggerates differences between layers. The slab's free faces can set its gap. The melt's height is fixed by an assumed volume for each oxide, which the added thickness mostly repeats.", "note": "This is one small glass. Its step scatters from glass to glass by 0.6 to 1.2 V, depending on the layer, so only the mean of many is a prediction. A state's shares are as the DFT code divides it among the atoms, and another division would give other shares.", "zero_of_the_shifts": "The blank only adds HfO₂ to HfO₂, which should shift nothing, yet its vacuum step lies 0.26 ± 0.05 V from that of the stack with no layer, for an unknown cause. So the zero of these shifts is unsure by about that much, and those from the blank were mostly more negative than the measured ones. This layer's mean shift is negative from the blank and positive from the stack with no layer, so the calculation doesn't show which way it moves a threshold.", "threshold_shift_of_all_cells_V": {"mean": -0.156, "standard_error": 0.06, "cells": 126, "mean_from_the_stack_with_no_layer": 0.112}, "r2SCAN": {"vacuum_step_hafnia_less_silica_eV": -1.717, "slab_gap_eV": 3.848, "highest_filled_state_shares": {"Si": 0.02, "O": 0.95, "Hf": 0.01, "Zr": 0.0, "Nb": 0.03}, "lowest_empty_state_shares": {"Si": 0.01, "O": 0.32, "Hf": 0.09, "Zr": 0.0, "Nb": 0.58}, "threshold_shift_V": -0.066, "largest_force_left_eV_per_angstrom": 0.119, "dopants": {"Nb": {"effective_coordination_number": 4.73, "oxygen_bond_angstrom": 1.925, "share_of_its_oxygens_on_Si": 0.42, "share_of_its_oxygens_on_Hf": 0.38}, "Zr": {"effective_coordination_number": 5.53, "oxygen_bond_angstrom": 2.1, "share_of_its_oxygens_on_Si": 0.08, "share_of_its_oxygens_on_Hf": 0.92}}, "Si_O_Si_bridges": 41, "oxygens_on_one_Si": 14, "O_O_bonds": 0}, "structure_from_the_learned_potentials": {"cell_angstrom": [10.5, 10.5, 30.0], "elements": "Si Si Si O O Si O Si O O O O O Si O Si O Si O O O Si O O Si O O O O O Si Si Si O Si Si O Si O O O O Si O Si O O O O O Si Si O O O Si Si O O O Si O O Si O O O O O O O O O O Hf O Hf Hf Hf O O Hf O O O O O O Hf Hf O Hf Hf O O Hf Hf O O Hf Hf Hf O O O Hf O Hf O Hf Hf O O O O O Hf O O Hf O O O O O O O O O O Hf O O O O O Hf O O Hf O O O Hf O O O Zr Nb O O Nb O Nb O O Nb O Nb O O O O O O Zr O Nb O O O", "tags": "011111111000010101011101111100100011001111100111110000000001000010010111211122221121122112212122121221212111221211121122111121211211222121222221111111111111111111111111111", "positions_angstrom": [[6.223, 4.49, 6.685], [5.982, 4.36, 9.77], [8.358, 2.756, 10.652], [9.453, 9.162, 14.829], [7.974, 4.188, 13.611], [0.74, 5.82, 10.913], [0.799, 5.171, 9.418], [1.234, 7.455, 17.713], [9.79, 5.822, 11.648], [4.187, 0.811, 6.034], [7.568, 8.087, 6.136], [6.368, 3.982, 8.213], [7.666, 4.291, 5.937], [1.903, 6.643, 14.948], [9.73, 7.758, 7.617], [3.396, 0.396, 11.665], [4.166, 2.169, 8.228], [5.098, 9.981, 14.125], [9.373, 4.705, 7.871], [8.244, 2.096, 12.093], [0.927, 0.219, 15.316], [0.43, 9.176, 15.399], [4.89, 8.663, 6.489], [9.059, 6.614, 14.34], [6.788, 8.858, 11.803], [5.401, 5.867, 9.835], [5.469, 8.216, 11.088], [7.122, 10.175, 10.953], [3.679, 10.112, 8.328], [10.27, 10.38, 7.345], [7.468, 0.141, 9.452], [9.988, 9.17, 8.359], [6.169, 7.696, 6.945], [6.127, 0.39, 8.51], [5.173, 7.464, 9.685], [4.416, 2.968, 12.101], [9.416, 6.224, 5.588], [9.2, 7.764, 6.082], [9.824, 3.272, 10.232], [3.038, 1.989, 11.925], [1.349, 8.115, 14.59], [0.509, 8.756, 17.012], [2.129, 8.493, 10.025], [8.571, 9.499, 9.036], [10.389, 3.931, 8.884], [3.556, 7.806, 9.454], [8.058, 1.64, 9.516], [7.375, 4.084, 10.568], [1.396, 7.31, 10.859], [4.715, 0.125, 17.321], [9.216, 4.729, 6.241], [3.746, 9.859, 6.708], [6.428, 7.874, 8.568], [5.076, 3.48, 6.079], [2.205, 9.547, 6.167], [0.645, 10.102, 6.012], [0.906, 2.618, 6.342], [0.977, 9.071, 8.979], [0.717, 1.18, 5.54], [4.873, 3.5, 10.631], [3.995, 2.358, 6.608], [5.842, 6.102, 6.647], [2.51, 2.918, 6.216], [4.596, 0.791, 8.991], [4.565, 0.654, 10.569], [0.59, 2.769, 7.962], [10.373, 3.712, 5.665], [2.421, 9.769, 11.047], [10.183, 8.895, 5.316], [3.39, 6.396, 14.408], [3.988, 10.484, 13.088], [1.088, 5.38, 14.341], [9.743, 4.621, 22.861], [8.008, 6.467, 20.882], [4.421, 4.406, 18.696], [4.437, 5.975, 21.094], [0.994, 0.486, 23.154], [6.243, 8.395, 24.251], [2.739, 3.148, 24.254], [6.243, 9.868, 22.862], [4.626, 3.239, 20.307], [9.668, 2.21, 20.539], [6.242, 1.896, 22.669], [8.043, 3.298, 20.91], [6.816, 3.031, 18.488], [4.491, 1.852, 24.627], [0.992, 1.856, 24.627], [8.207, 5.619, 17.209], [6.453, 2.238, 20.567], [9.742, 3.15, 24.254], [2.744, 9.871, 22.868], [9.879, 7.194, 20.574], [6.239, 3.147, 24.253], [6.279, 6.278, 13.488], [0.993, 7.104, 24.627], [9.746, 8.399, 24.256], [4.535, 10.075, 19.279], [2.743, 1.899, 22.668], [0.97, 0.729, 21.039], [4.492, 0.485, 23.153], [4.49, 5.733, 23.147], [8.041, 10.158, 18.867], [6.246, 7.145, 22.665], [2.535, 3.259, 18.854], [7.988, 1.852, 24.625], [7.792, 9.831, 15.562], [4.478, 0.755, 20.989], [2.746, 2.03, 20.5], [7.993, 7.102, 24.62], [0.992, 5.738, 23.151], [6.052, 7.11, 20.538], [0.988, 4.299, 24.68], [7.719, 0.72, 17.101], [0.982, 3.211, 20.826], [2.673, 0.434, 19.186], [4.491, 4.293, 24.675], [8.341, 3.696, 17.322], [0.984, 5.847, 20.987], [9.748, 1.901, 22.67], [2.743, 8.397, 24.254], [9.831, 0.8, 18.983], [5.884, 5.931, 18.92], [4.388, 8.737, 14.838], [0.231, 6.551, 18.66], [7.991, 4.294, 24.676], [9.794, 3.656, 18.863], [9.745, 9.871, 22.867], [7.996, 0.697, 20.91], [6.43, 9.429, 13.304], [6.242, 4.618, 22.862], [2.752, 7.165, 20.519], [8.66, 1.192, 14.522], [4.494, 7.1, 24.62], [2.741, 7.148, 22.667], [9.753, 7.15, 22.668], [1.093, 8.436, 20.897], [7.991, 5.733, 23.149], [8.238, 8.811, 17.319], [2.739, 4.621, 22.865], [7.992, 0.483, 23.154], [4.495, 9.542, 24.678], [7.991, 9.543, 24.679], [0.995, 9.547, 24.684], [1.072, 4.542, 19.317], [4.594, 3.014, 17.242], [0.339, 2.723, 13.184], [9.852, 2.978, 16.19], [0.846, 9.924, 19.512], [7.39, 2.477, 13.82], [5.36, 6.088, 16.436], [6.677, 8.082, 15.609], [1.858, 3.924, 13.42], [6.972, 2.897, 15.821], [8.317, 6.087, 12.911], [4.327, 8.434, 20.455], [3.754, 3.999, 13.158], [5.188, 6.942, 14.796], [1.878, 2.846, 15.114], [5.844, 1.637, 17.084], [5.922, 0.538, 15.093], [7.921, 7.753, 11.928], [1.847, 6.5, 16.575], [2.854, 5.715, 19.034], [6.5, 8.59, 19.155], [6.195, 0.781, 19.09], [6.972, 7.106, 17.402], [2.258, 8.28, 18.692], [0.232, 1.968, 14.936], [1.681, 4.831, 11.775], [9.429, 8.883, 19.698], [5.673, 2.33, 12.912]]}, "structure_after_r2SCAN": {"cell_angstrom": [10.5, 10.5, 30.0], "elements": "Si Si Si O O Si O Si O O O O O Si O Si O Si O O O Si O O Si O O O O O Si Si Si O Si Si O Si O O O O Si O Si O O O O O Si Si O O O Si Si O O O Si O O Si O O O O O O O O O O Hf O Hf Hf Hf O O Hf O O O O O O Hf Hf O Hf Hf O O Hf Hf O O Hf Hf Hf O O O Hf O Hf O Hf Hf O O O O O Hf O O Hf O O O O O O O O O O Hf O O O O O Hf O O Hf O O O Hf O O O Zr Nb O O Nb O Nb O O Nb O Nb O O O O O O Zr O Nb O O O", "tags": "011111111000010101011101111100100011001111100111110000000001000010010111211122221121122112212122121221212111221211121122111121211211222121222221111111111111111111111111111", "positions_angstrom": [[6.223, 4.49, 6.685], [6.016, 4.358, 9.768], [8.387, 2.749, 10.629], [9.611, 9.121, 14.761], [8.069, 4.167, 13.564], [0.808, 5.802, 10.877], [0.833, 5.159, 9.384], [1.421, 7.393, 17.639], [9.864, 5.79, 11.607], [4.187, 0.811, 6.034], [7.568, 8.087, 6.136], [6.368, 3.982, 8.213], [7.666, 4.291, 5.937], [2.077, 6.608, 14.87], [9.73, 7.758, 7.617], [3.441, 0.383, 11.686], [4.166, 2.169, 8.228], [5.212, 9.992, 14.123], [9.373, 4.705, 7.871], [8.306, 2.058, 12.059], [1.079, 0.166, 15.256], [0.587, 9.123, 15.337], [4.89, 8.663, 6.489], [9.19, 6.572, 14.3], [6.882, 8.853, 11.785], [5.417, 5.856, 9.85], [5.564, 8.176, 11.106], [7.143, 10.194, 10.944], [3.679, 10.112, 8.328], [10.27, 10.38, 7.345], [7.475, 0.151, 9.438], [9.988, 9.17, 8.359], [6.169, 7.696, 6.945], [6.127, 0.39, 8.51], [5.206, 7.457, 9.704], [4.519, 2.949, 12.1], [9.416, 6.224, 5.588], [9.2, 7.764, 6.082], [9.856, 3.262, 10.232], [3.114, 1.984, 11.977], [1.495, 8.069, 14.516], [0.68, 8.687, 16.944], [2.147, 8.506, 10.03], [8.571, 9.499, 9.036], [10.389, 3.931, 8.884], [3.596, 7.832, 9.492], [8.064, 1.651, 9.485], [7.416, 4.083, 10.56], [1.429, 7.304, 10.844], [4.866, 0.121, 17.267], [9.216, 4.729, 6.241], [3.746, 9.859, 6.708], [6.428, 7.874, 8.568], [5.076, 3.48, 6.079], [2.205, 9.547, 6.167], [0.645, 10.102, 6.012], [0.906, 2.618, 6.342], [0.977, 9.071, 8.979], [0.717, 1.18, 5.54], [4.936, 3.45, 10.611], [3.995, 2.358, 6.608], [5.842, 6.102, 6.647], [2.51, 2.918, 6.216], [4.596, 0.791, 8.991], [4.58, 0.645, 10.566], [0.59, 2.769, 7.962], [10.373, 3.712, 5.665], [2.434, 9.78, 11.069], [10.183, 8.895, 5.316], [3.561, 6.42, 14.311], [4.081, 10.454, 13.085], [1.25, 5.339, 14.3], [9.939, 4.527, 22.798], [8.206, 6.388, 20.824], [4.614, 4.366, 18.722], [4.633, 5.879, 21.014], [1.19, 0.392, 23.091], [6.439, 8.3, 24.188], [2.935, 3.053, 24.19], [6.439, 9.774, 22.798], [4.834, 3.147, 20.289], [9.874, 2.133, 20.481], [6.438, 1.801, 22.605], [8.254, 3.208, 20.887], [7.079, 2.926, 18.475], [4.687, 1.757, 24.563], [1.189, 1.762, 24.563], [8.395, 5.577, 17.159], [6.667, 2.153, 20.514], [9.939, 3.055, 24.19], [2.94, 9.777, 22.804], [10.071, 7.116, 20.504], [6.436, 3.052, 24.189], [6.409, 6.294, 13.422], [1.189, 7.01, 24.563], [9.942, 8.304, 24.192], [4.721, 9.999, 19.209], [2.939, 1.804, 22.604], [1.156, 0.65, 20.981], [4.689, 0.39, 23.089], [4.686, 5.638, 23.083], [8.24, 10.093, 18.794], [6.442, 7.05, 22.601], [2.745, 3.189, 18.822], [8.185, 1.757, 24.561], [7.965, 9.813, 15.48], [4.663, 0.651, 20.929], [2.944, 1.946, 20.446], [8.19, 7.007, 24.556], [1.188, 5.643, 23.087], [6.252, 7.026, 20.461], [1.185, 4.204, 24.616], [7.897, 0.684, 17.045], [1.184, 3.138, 20.777], [2.858, 0.362, 19.137], [4.687, 4.198, 24.611], [8.54, 3.655, 17.273], [1.175, 5.766, 20.926], [9.945, 1.806, 22.606], [2.94, 8.302, 24.19], [10.029, 0.723, 18.918], [6.095, 5.854, 18.852], [4.541, 8.765, 14.896], [0.432, 6.48, 18.592], [8.187, 4.199, 24.612], [9.994, 3.584, 18.816], [9.941, 9.776, 22.803], [8.202, 0.615, 20.849], [6.524, 9.42, 13.29], [6.438, 4.524, 22.798], [2.945, 7.096, 20.457], [8.816, 1.171, 14.463], [4.69, 7.005, 24.556], [2.938, 7.054, 22.603], [9.95, 7.056, 22.604], [1.279, 8.358, 20.844], [8.188, 5.639, 23.085], [8.436, 8.782, 17.236], [2.936, 4.526, 22.801], [8.189, 0.388, 23.09], [4.691, 9.447, 24.615], [8.187, 9.448, 24.615], [1.191, 9.452, 24.62], [1.266, 4.46, 19.262], [4.844, 3.011, 17.249], [0.436, 2.688, 13.128], [10.037, 2.94, 16.131], [1.035, 9.842, 19.454], [7.508, 2.46, 13.788], [5.527, 6.106, 16.374], [6.874, 8.065, 15.534], [1.975, 3.878, 13.343], [7.163, 2.878, 15.798], [8.416, 6.092, 12.874], [4.525, 8.342, 20.37], [3.871, 4.028, 13.108], [5.341, 6.965, 14.751], [2.039, 2.779, 15.009], [6.044, 1.6, 17.048], [6.083, 0.56, 15.05], [8.069, 7.806, 11.926], [2.057, 6.463, 16.5], [3.038, 5.66, 18.974], [6.706, 8.505, 19.08], [6.389, 0.68, 19.048], [7.168, 7.075, 17.322], [2.439, 8.216, 18.626], [0.375, 1.912, 14.864], [1.776, 4.817, 11.717], [9.619, 8.8, 19.632], [5.764, 2.31, 12.913]]}, "run_times": ["melt and quench of 2 cells with the learned potential PET-MAD, 64 runs (171 atoms): 4,089 to 6,558 s each on 4 vCPUs (AMD EPYC).", "r²SCAN relaxation, 128 runs (171 atoms): 105 to 1,025 s each on 16 vCPUs (AMD EPYC, Intel Xeon).", "HSE06 single point, 4 runs (171 atoms): 503 to 756 s each on 16 vCPUs (AMD EPYC)."]}